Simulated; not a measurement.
{"subject": "A step of wet etching: the Si–O bond of Si(OH)₂F–OSi(OH)₃, attacked in water by HF, with 4 further water molecules", "context": "The cluster is a free molecule that stands for one site of SiO₂, with no lattice to hold it. The etchant is met in dilute HF. Clusters and etchants are crossed systematically, so this needn't be a workable etch, and one step's rate isn't a film's etch rate.", "cluster_smiles": "O[Si](O)(O)[O:2][Si:1](O)(O)F", "etchant_smiles": "[FH:3]", "numbered_atoms": "1 is the centre, 2 leaves it, and 3 or an atom like it attacks. Protons on N, O, S and halogens are free to move, so the names are of the starting forms.", "total_charge": 0, "method": {"search": "A learned potential (OrbMol-v2), with a correction for the solvent that we fitted to DFT, searched at random for the complexes, intermediates and saddles, with protons passing directly or by way of the other molecules. It kept only paths on which the named etchant breaks the named bond, though a water may bind the centre too, and which leave the cluster's other bonds whole. So an attack by another of the molecules, on another bond or on a capping group may be faster. Most of that search ran on a quicker network that we taught to copy the potential, which then refined the lowest. All structures are closed shells, so no path by way of radicals, or of the solid's own electrons and holes, was searched.", "structures_and_vibrations": "B3LYP-D4 in PySCF, in a C-PCM continuum of water with SMD's radii (but at least 2 Å for metals), then converged the lowest candidates, followed each saddle downhill to both its ends by relaxations in short steps, and gave the vibrations, by differences of its forces. Its basis is def2-SVP on H to F, and def2-TZVP on heavier atoms without the main groups' f functions, with diffuse functions on N, chalcogens and halogens. Every structure, vibration and energy here is from DFT or beyond. ", "energies": "Final energies are single points by PySCF, in the def2-TZVPD basis with density fitting, in SMD's continuum of water at 25 °C, with SMD18's radii for Br and I and at least 2 Å for each metal. Elements past Kr have def2's scalar-relativistic core potentials, and there is no other relativity, no spin–orbit coupling and no counterpoise correction. The second continuum is C-PCM, with 1.2 times the van der Waals radii (1.32 Å for H, and at least 2.4 Å for metals) and no surface tensions. The values in a vacuum are on the same structures. There most ions with two or more negative charges don't bind their last electrons, which only the basis holds in. CCSD(T) is a composite estimate of its basis limit in a vacuum, with ωB97M-V's solvation energy added: Hartree–Fock in quadruple zeta, MP2's correlation extrapolated from triple and quadruple zeta (both by PySCF), and Psi4's DLPNO-CCSD(T) less its local MP2 in triple zeta, with its normal cut-offs, but for a tight one on pairs and looser ones on triples. The bases are jun-cc-pV(n+d)Z for H, B to F and Al to Cl, cc-pwCVnZ for the d block, and aug-cc-pwCVnZ less its highest diffuse shell for the heavier p block, with core potentials from Cu on. The d block's outer cores and the heavier p block's d shells are correlated, and other cores are frozen. On 14 small reactions of ours, the local approximation was 0.014 eV (0.6% of their mean size) from canonical CCSD(T) on average, and at most 0.04 eV (3%), and bound every complex a little too weakly.", "charges_and_bond_orders": "Charges, Wiberg's bond orders (both in intrinsic atomic orbitals) and frontier levels are ωB97M-V's in SMD. Atoms are numbered by their lines in that point's own structure, and angles are in degrees.", "free_energies": "A free energy adds to each method's energy the zero-point and thermal terms of a rigid rotor and harmonic oscillator, with Grimme's free-rotor entropy for soft modes, at 1 mol/L. Each state is the lowest arrangement that was found for it, with no symmetry number or entropy of conformers, so values are for one bond. Changes of conformer and of hydrogen bonds, the moves of protons away from an intermediate's centre or within the reactants' and products' complexes, and a metal's uptake of water are all taken to be fast.", "barriers_and_rates": "The barrier is the largest rise in free energy along the path, from the separate reactants, their complex, or any intermediate that is reached before that rise's top. B3LYP-D4, with estimated thermal terms, judges which minima off the path are so reached. But where such a minimum seemed deep enough to raise the barrier, and its way in lay within about 30 kJ/mol of that top, ωB97M-V at 25 °C settles it for all methods. Every method's barrier is along the path that is lowest by ωB97M-V, which needn't be its own lowest. Rates are Eyring's, with no tunnelling or recrossing. The continuum is that of pure water at 25 °C at every temperature, which is a rough stand-in for a hot or concentrated bath, and its own entropy is counted in the energy. Bringing molecules together costs a gas's entropy here, so a barrier from the separate reactants probably grows too fast with temperature, by roughly 15 kJ/mol in 100 K, and these rates give no reliable activation energy."}, "known_errors": "These calculations missed their check against measurements, in every method. On 31 measured rates of molecules in water, ωB97M-V's barriers are 13 kJ/mol (17%) off on average, which is over a hundredfold in rate. It orders 49 of 53 clearly different pairs of molecules' rates rightly, but its differences are about as far off as the measured ones are large. Against 19 etch rates of Si, Ge and their compounds, each taken as one site's barrier, it's 27 kJ/mol (30%) off, and orders only 16 of 21 clear pairs rightly, so it doesn't predict selectivities. Its 22 activation energies are 30 kJ/mol (51%) too low on average. No molecule tested an oxidation, fluoride's attack on Si, or any bond of Si or Ge but Si–O, and nothing tested HfO₂, ZrO₂, a low-k film or any III–V compound but AlN. For Si–O bonds, ωB97M-V's barriers are 13 kJ/mol (19%) too high on average for four methylsiloxanes with H₃O⁺ and OH⁻, but 30 (30%) too low against six etch rates of silica. In our own tests, three new searches in place of the one, with an earlier and less thorough way of following them up, moved 102 barriers by 4 kJ/mol (6%) on average, 13 of them by over 10, and by at most 26. Converging and vibrating the structures again in a triple-zeta basis on every atom moved 21 smaller cases' barriers by 1.2 kJ/mol (1.4%) on average, and by at most 4. The forces leave out the grid's response. Adding it, on a finer grid, moved 34 structures' free energies by 0.3 kJ/mol on average (0.4% of a typical barrier), and by at most 3.", "separate_reactants": {"about": "The zero of every level is the cluster alone at 1 mol/L, and the etchant together with its waters at 1 mol/L, each in the continuum.", "cluster": {"centre": "Si6", "centre's_charge": 2.04, "centre's_neighbours": [{"atoms": "Si6–O5", "group": "O(Si), which leaves", "length_ang": 1.609, "bond_order": 0.73, "charge": -1.03, "hydrogen_bonds_accepted": 0}, {"atoms": "Si6–O7", "group": "OH", "length_ang": 1.621, "bond_order": 0.78, "charge": -0.91, "hydrogen_bonds_accepted": 0, "angle_from_the_leaving_atom": 114}, {"atoms": "Si6–O8", "group": "OH", "length_ang": 1.618, "bond_order": 0.78, "charge": -0.91, "hydrogen_bonds_accepted": 0, "angle_from_the_leaving_atom": 109}, {"atoms": "Si6–F9", "group": "F", "length_ang": 1.608, "bond_order": 0.63, "charge": -0.58, "hydrogen_bonds_accepted": 0, "angle_from_the_leaving_atom": 106}], "highest_filled_eV": -11.588, "lowest_empty_eV": 0.46, "imaginary_modes_counted_as_real_per_cm": ["20i"]}, "etchant_with_its_waters": {"molecules": "HF + 4 H₂O", "highest_filled_eV": -11.544, "imaginary_modes_counted_as_real_per_cm": ["13i"]}}, "mechanism": "associative: the centre takes a new group, and the bond breaks afterwards", "lowest_path_found": [{"point": "the reactants' complex", "molecules": "Si₂H₅O₆F + HF + 4 H₂O", "free_energy_at_25_C_kJ_per_mol": {"ωB97M-V": 12.0, "PBE0-D3(BJ)": 4.4, "r²SCAN-D4": 2.4, "LC-ωPBE-D3(BJ)": 14.0, "ωB97M-V in C-PCM": 11.8}, "energy_without_thermal_terms_by_ωB97M-V_kJ_per_mol": -65.4, "centre": "Si6", "centre's_charge": 2.01, "centre's_neighbours": [{"atoms": "Si6–O5", "group": "O(Si), which leaves", "length_ang": 1.621, "bond_order": 0.71, "charge": -1.02, "hydrogen_bonds_accepted": 0}, {"atoms": "Si6–O7", "group": "OH", "length_ang": 1.616, "bond_order": 0.79, "charge": -0.94, "hydrogen_bonds_accepted": 0, "angle_from_the_leaving_atom": 112}, {"atoms": "Si6–O8", "group": "OH", "length_ang": 1.613, "bond_order": 0.8, "charge": -0.94, "hydrogen_bonds_accepted": 0, "angle_from_the_leaving_atom": 114}, {"atoms": "Si6–F9", "group": "F", "length_ang": 1.609, "bond_order": 0.62, "charge": -0.59, "hydrogen_bonds_accepted": 0, "angle_from_the_leaving_atom": 105}]}, {"point": "saddle 1", "what": "Between the two ends of its descents, Si6–F10 forms.", "unstable_mode_per_cm": "188i", "that_mode_mostly_changes": ["Si6–F10"], "free_energy_at_25_C_kJ_per_mol": {"ωB97M-V": 38.4, "PBE0-D3(BJ)": 36.6, "r²SCAN-D4": 27.1, "LC-ωPBE-D3(BJ)": 42.6, "ωB97M-V in C-PCM": 50.3}, "energy_without_thermal_terms_by_ωB97M-V_kJ_per_mol": -51.2, "centre": "Si6", "centre's_charge": 1.98, "centre's_neighbours": [{"atoms": "Si6–O5", "group": "O(Si), which leaves", "length_ang": 1.63, "bond_order": 0.71, "charge": -1.02, "hydrogen_bonds_accepted": 0}, {"atoms": "Si6–O7", "group": "OH", "length_ang": 1.637, "bond_order": 0.77, "charge": -0.91, "hydrogen_bonds_accepted": 0, "angle_from_the_leaving_atom": 118}, {"atoms": "Si6–O8", "group": "OH", "length_ang": 1.652, "bond_order": 0.71, "charge": -0.88, "hydrogen_bonds_accepted": 1, "angle_from_the_leaving_atom": 116}, {"atoms": "Si6–F9", "group": "F", "length_ang": 1.637, "bond_order": 0.57, "charge": -0.62, "hydrogen_bonds_accepted": 0, "angle_from_the_leaving_atom": 99}, {"atoms": "Si6–F10", "group": "F", "length_ang": 2.238, "bond_order": 0.2, "charge": -0.66, "hydrogen_bonds_accepted": 2, "angle_from_the_leaving_atom": 85}]}, {"point": "intermediate 1", "what": "an adduct", "molecules": "Si₂H₅O₆F₂⁻ + H₃O⁺ + 3 H₂O", "free_energy_at_25_C_kJ_per_mol": {"ωB97M-V": 17.2, "PBE0-D3(BJ)": 16.2, "r²SCAN-D4": 7.3, "LC-ωPBE-D3(BJ)": 21.2, "ωB97M-V in C-PCM": 30.5}, "energy_without_thermal_terms_by_ωB97M-V_kJ_per_mol": -72.7, "centre": "Si6", "centre's_charge": 1.96, "centre's_neighbours": [{"atoms": "Si6–O5", "group": "O(Si), which leaves", "length_ang": 1.654, "bond_order": 0.67, "charge": -1.02, "hydrogen_bonds_accepted": 0}, {"atoms": "Si6–O7", "group": "OH", "length_ang": 1.693, "bond_order": 0.65, "charge": -0.86, "hydrogen_bonds_accepted": 1, "angle_from_the_leaving_atom": 117}, {"atoms": "Si6–O8", "group": "OH", "length_ang": 1.663, "bond_order": 0.73, "charge": -0.91, "hydrogen_bonds_accepted": 0, "angle_from_the_leaving_atom": 119}, {"atoms": "Si6–F9", "group": "F", "length_ang": 1.718, "bond_order": 0.47, "charge": -0.62, "hydrogen_bonds_accepted": 1, "angle_from_the_leaving_atom": 93}, {"atoms": "Si6–F10", "group": "F", "length_ang": 1.753, "bond_order": 0.46, "charge": -0.63, "hydrogen_bonds_accepted": 1, "angle_from_the_leaving_atom": 92}]}, {"point": "saddle 2", "what": "Between the two ends of its descents, H15 moves from O11 to O5.", "unstable_mode_per_cm": "496i", "that_mode_mostly_changes": ["O5–H15", "O11–H15"], "free_energy_at_25_C_kJ_per_mol": {"ωB97M-V": 34.6, "PBE0-D3(BJ)": 36.0, "r²SCAN-D4": 24.9, "LC-ωPBE-D3(BJ)": 38.9, "ωB97M-V in C-PCM": 41.3}, "energy_without_thermal_terms_by_ωB97M-V_kJ_per_mol": -45.4, "centre": "Si6", "centre's_charge": 1.97, "centre's_neighbours": [{"atoms": "Si6–O5", "group": "O(Si), which leaves", "length_ang": 1.811, "bond_order": 0.45, "charge": -0.94, "hydrogen_bonds_accepted": 1}, {"atoms": "Si6–O7", "group": "OH", "length_ang": 1.672, "bond_order": 0.69, "charge": -0.88, "hydrogen_bonds_accepted": 1, "angle_from_the_leaving_atom": 89}, {"atoms": "Si6–O8", "group": "OH", "length_ang": 1.663, "bond_order": 0.71, "charge": -0.9, "hydrogen_bonds_accepted": 0, "angle_from_the_leaving_atom": 88}, {"atoms": "Si6–F9", "group": "F", "length_ang": 1.637, "bond_order": 0.59, "charge": -0.6, "hydrogen_bonds_accepted": 0, "angle_from_the_leaving_atom": 88}, {"atoms": "Si6–F10", "group": "F", "length_ang": 1.703, "bond_order": 0.52, "charge": -0.64, "hydrogen_bonds_accepted": 0, "angle_from_the_leaving_atom": 179}], "other_changing_bonds": [{"atoms": "O5–H15", "length_ang": 1.241, "bond_order": 0.38}, {"atoms": "O11–H15", "length_ang": 1.179, "bond_order": 0.45}]}, {"point": "intermediate 2", "what": "an adduct", "molecules": "Si₂H₆O₆F₂ + 4 H₂O", "free_energy_at_25_C_kJ_per_mol": {"ωB97M-V": 30.7, "PBE0-D3(BJ)": 35.1, "r²SCAN-D4": 25.8, "LC-ωPBE-D3(BJ)": 37.4, "ωB97M-V in C-PCM": 32.9}, "energy_without_thermal_terms_by_ωB97M-V_kJ_per_mol": -53.2, "centre": "Si6", "centre's_charge": 1.99, "centre's_neighbours": [{"atoms": "Si6–O5", "group": "OH(Si), which leaves", "length_ang": 1.875, "bond_order": 0.39, "charge": -0.86, "hydrogen_bonds_accepted": 0}, {"atoms": "Si6–O7", "group": "OH", "length_ang": 1.663, "bond_order": 0.7, "charge": -0.88, "hydrogen_bonds_accepted": 1, "angle_from_the_leaving_atom": 87}, {"atoms": "Si6–O8", "group": "OH", "length_ang": 1.654, "bond_order": 0.72, "charge": -0.9, "hydrogen_bonds_accepted": 0, "angle_from_the_leaving_atom": 86}, {"atoms": "Si6–F9", "group": "F", "length_ang": 1.629, "bond_order": 0.6, "charge": -0.6, "hydrogen_bonds_accepted": 0, "angle_from_the_leaving_atom": 87}, {"atoms": "Si6–F10", "group": "F", "length_ang": 1.684, "bond_order": 0.54, "charge": -0.63, "hydrogen_bonds_accepted": 0, "angle_from_the_leaving_atom": 179}]}, {"point": "saddle 3", "what": "Between the two ends of its descents, Si6–O5 breaks.", "unstable_mode_per_cm": "120i", "that_mode_mostly_changes": ["O5–Si6"], "free_energy_at_25_C_kJ_per_mol": {"ωB97M-V": 37.2, "PBE0-D3(BJ)": 42.5, "r²SCAN-D4": 34.4, "LC-ωPBE-D3(BJ)": 47.4, "ωB97M-V in C-PCM": 36.0}, "energy_without_thermal_terms_by_ωB97M-V_kJ_per_mol": -44.6, "centre": "Si6", "centre's_charge": 2.01, "centre's_neighbours": [{"atoms": "Si6–O5", "group": "OH(Si), which leaves", "length_ang": 2.216, "bond_order": 0.22, "charge": -0.88, "hydrogen_bonds_accepted": 0}, {"atoms": "Si6–O7", "group": "OH", "length_ang": 1.643, "bond_order": 0.73, "charge": -0.9, "hydrogen_bonds_accepted": 1, "angle_from_the_leaving_atom": 80}, {"atoms": "Si6–O8", "group": "OH", "length_ang": 1.618, "bond_order": 0.8, "charge": -0.92, "hydrogen_bonds_accepted": 0, "angle_from_the_leaving_atom": 86}, {"atoms": "Si6–F9", "group": "F", "length_ang": 1.614, "bond_order": 0.61, "charge": -0.59, "hydrogen_bonds_accepted": 0, "angle_from_the_leaving_atom": 80}, {"atoms": "Si6–F10", "group": "F", "length_ang": 1.644, "bond_order": 0.57, "charge": -0.62, "hydrogen_bonds_accepted": 0, "angle_from_the_leaving_atom": 176}]}, {"point": "the products' complex", "molecules": "SiH₄O₄ + SiH₂O₂F₂ + 4 H₂O", "free_energy_at_25_C_kJ_per_mol": {"ωB97M-V": 10.2, "PBE0-D3(BJ)": 5.9, "r²SCAN-D4": 1.5, "LC-ωPBE-D3(BJ)": 17.5, "ωB97M-V in C-PCM": 11.2}, "energy_without_thermal_terms_by_ωB97M-V_kJ_per_mol": -70.1, "centre": "Si6", "centre's_charge": 2.06, "centre's_neighbours": [{"atoms": "Si6–O5", "group": "OH(Si), which leaves", "length_ang": 3.725, "bond_order": 0, "charge": -0.94, "hydrogen_bonds_accepted": 0}, {"atoms": "Si6–O7", "group": "OH", "length_ang": 1.609, "bond_order": 0.79, "charge": -0.92, "hydrogen_bonds_accepted": 1}, {"atoms": "Si6–O8", "group": "OH", "length_ang": 1.601, "bond_order": 0.83, "charge": -0.94, "hydrogen_bonds_accepted": 0}, {"atoms": "Si6–F9", "group": "F", "length_ang": 1.604, "bond_order": 0.63, "charge": -0.58, "hydrogen_bonds_accepted": 0}, {"atoms": "Si6–F10", "group": "F", "length_ang": 1.599, "bond_order": 0.64, "charge": -0.58, "hydrogen_bonds_accepted": 0}]}], "barrier": {"at_25_C_kJ_per_mol": {"ωB97M-V": 38.4, "PBE0-D3(BJ)": 42.5, "r²SCAN-D4": 34.4, "LC-ωPBE-D3(BJ)": 47.4, "ωB97M-V in C-PCM": 50.3}, "range_over_the_methods_kJ_per_mol": 15.9, "that_range_as_percent_of_ωB97M-V's_barrier": 41, "by_ωB97M-V_it_runs": "from the separate reactants to saddle 1", "its_parts_by_ωB97M-V_kJ_per_mol": {"energy_in_a_vacuum": -40.0, "the_continuum": -11.2, "zero_point_energy": 22.6, "thermal_enthalpy": -8.5, "minus_T_times_entropy": 75.4}, "the_same_rise_by_the_structures'_B3LYP-D4_kJ_per_mol": 33.3}, "rates": [{"celsius": 25, "barrier_by_ωB97M-V_kJ_per_mol": 38.4, "log10_of_the_rate_per_second_with_1_mol_per_L_of_etchant": {"ωB97M-V": 6.1, "PBE0-D3(BJ)": 5.4, "r²SCAN-D4": 6.8, "LC-ωPBE-D3(BJ)": 4.5, "ωB97M-V in C-PCM": 4.0}, "log10_of_the_dilute_rate_constant_from_the_separate_reactants_by_ωB97M-V_L_per_mol_s": 6.1}, {"celsius": 80, "barrier_by_ωB97M-V_kJ_per_mol": 52.1, "log10_of_the_rate_per_second_with_1_mol_per_L_of_etchant": {"ωB97M-V": 5.2, "PBE0-D3(BJ)": 4.7, "r²SCAN-D4": 5.9, "LC-ωPBE-D3(BJ)": 4.0, "ωB97M-V in C-PCM": 3.4}}], "another_path": {"mechanism": "associative: the centre takes a new group, and the bond breaks afterwards", "points": ["the reactants' complex", "saddle 1", "intermediate 1", {"point": "saddle 4", "what": "Between the two ends of its descents, Si6–O5 breaks and H15 moves from O11 to O5.", "unstable_mode_per_cm": "571i", "that_mode_mostly_changes": ["O11–H15", "O5–H15"], "free_energy_at_25_C_kJ_per_mol": {"ωB97M-V": 40.2, "PBE0-D3(BJ)": 42.2, "r²SCAN-D4": 32.5, "LC-ωPBE-D3(BJ)": 45.6, "ωB97M-V in C-PCM": 49.3}, "energy_without_thermal_terms_by_ωB97M-V_kJ_per_mol": -38.3, "centre": "Si6", "centre's_charge": 1.97, "centre's_neighbours": [{"atoms": "Si6–O5", "group": "OH(Si), which leaves", "length_ang": 1.94, "bond_order": 0.38, "charge": -0.93, "hydrogen_bonds_accepted": 0}, {"atoms": "Si6–O7", "group": "OH", "length_ang": 1.646, "bond_order": 0.75, "charge": -0.93, "hydrogen_bonds_accepted": 0, "angle_from_the_leaving_atom": 90}, {"atoms": "Si6–O8", "group": "OH", "length_ang": 1.651, "bond_order": 0.74, "charge": -0.93, "hydrogen_bonds_accepted": 0, "angle_from_the_leaving_atom": 91}, {"atoms": "Si6–F9", "group": "F", "length_ang": 1.68, "bond_order": 0.52, "charge": -0.65, "hydrogen_bonds_accepted": 0, "angle_from_the_leaving_atom": 175}, {"atoms": "Si6–F10", "group": "F", "length_ang": 1.637, "bond_order": 0.58, "charge": -0.61, "hydrogen_bonds_accepted": 0, "angle_from_the_leaving_atom": 84}], "other_changing_bonds": [{"atoms": "O5–H15", "length_ang": 1.196, "bond_order": 0.42}, {"atoms": "O11–H15", "length_ang": 1.224, "bond_order": 0.4}]}, "the products' complex"], "barrier_at_25_C_kJ_per_mol": {"ωB97M-V": 40.2, "PBE0-D3(BJ)": 42.2, "r²SCAN-D4": 32.5, "LC-ωPBE-D3(BJ)": 45.6, "ωB97M-V in C-PCM": 50.3}}, "net_reaction": {"about": "That bond's reaction with the neutral reagent, between separate molecules in the continuum with no explicit water, each at 1 mol/L but for water, which is pure. Against eight measured equilibria, ωB97M-V's net reactions are 28 kJ/mol (109%) too favourable for the four in which HF replaces a borate's OH, and 6 (47%) off on average for the rest. Against the NBS tables (Wagman et al., J. Phys. Chem. Ref. Data 11, Suppl. 2, 1982), ωB97M-V in SMD hydrates a lone HF 14 kJ/mol (43%) too weakly, and a water 4 kJ/mol (16%) too strongly, which by itself makes the side with HF too high.", "smiles": "F + O[Si](O)(O)O[Si](O)(O)F >> O[Si](O)(F)F + O[Si](O)(O)O", "free_energy_at_25_C_kJ_per_mol": {"ωB97M-V": -26.9, "PBE0-D3(BJ)": -25.4, "r²SCAN-D4": -29.9, "LC-ωPBE-D3(BJ)": -23.7, "CCSD(T)": -26.3, "ωB97M-V in C-PCM": -23.3}, "energy_without_thermal_terms_by_ωB97M-V_kJ_per_mol": -18.4}, "starts_in_the_search": 10046, "series": ["Si–OSi(OH)₃, with OH or F on the centre, in which what changes is the number of F groups on the centre", "M(OH)₂F–OM(OH)₃, in which what changes is the element M", "Si(OH)₂F–OSi(OH)₃ with each etchant"], "structures_ang": {"the separate cluster": ["O -1.373 -2.008 1.056", "Si -1.193 -0.834 -0.059", "O -0.459 -1.336 -1.431", "O -2.723 -0.322 -0.278", "O -0.245 0.373 0.488", "Si 1.176 1.127 0.499", "O 1.483 1.993 -0.837", "O 2.341 0.025 0.709", "F 1.125 2.130 1.755", "H -0.593 -2.498 1.358", "H -0.848 -2.066 -1.935", "H -2.898 0.391 -0.910", "H 0.929 2.752 -1.075", "H 3.277 0.275 0.660"], "the reactants' complex": ["O -0.259 1.499 0.921", "Si 1.324 1.173 1.087", "O 1.768 1.592 2.598", "O 2.149 1.986 -0.077", "O 1.654 -0.392 0.805", "Si 1.367 -1.803 0.060", "O 1.037 -1.595 -1.508", "O 0.256 -2.712 0.797", "F 2.730 -2.646 0.213", "F -2.526 -0.683 -1.783", "O -2.287 -1.927 0.584", "O -1.203 1.298 -1.657", "O 1.372 0.875 -2.527", "O -1.927 0.111 2.378", "H -0.924 1.014 1.505", "H 2.670 1.411 2.903", "H 2.184 2.955 -0.042", "H 1.221 -0.725 -1.948", "H -0.705 -2.463 0.714", "H -1.932 0.184 -1.734", "H -2.441 -1.524 -0.303", "H -2.973 -2.603 0.698", "H -0.350 1.172 -2.138", "H -0.931 1.424 -0.714", "H 1.828 1.395 -1.830", "H 1.829 1.063 -3.361", "H -2.167 -0.639 1.780", "H -2.762 0.562 2.578"], "saddle 1": ["O -2.708 1.333 2.241", "Si -1.543 0.623 1.348", "O -2.093 -0.894 1.133", "O -1.321 1.424 -0.070", "O -0.106 0.616 2.117", "Si 1.514 0.493 1.994", "O 2.410 1.847 2.201", "O 2.069 -0.760 1.072", "F 1.828 -0.185 3.450", "F 1.241 1.445 -0.012", "O 1.770 0.316 -2.286", "O 0.001 -2.409 0.158", "O -0.085 -1.421 -2.263", "O -2.128 0.108 -2.327", "H -2.677 2.293 2.367", "H -1.435 -1.547 0.796", "H -0.342 1.562 -0.226", "H 2.388 2.430 1.426", "H 2.283 -0.533 0.156", "H 1.697 0.935 -3.028", "H 1.595 0.847 -1.459", "H -0.048 -1.856 -1.349", "H 0.798 -2.012 0.579", "H 0.075 -3.369 0.275", "H -0.954 -0.866 -2.306", "H 0.690 -0.730 -2.307", "H -1.947 0.645 -1.515", "H -2.975 -0.335 -2.165"], "intermediate 1": ["O 0.018 1.715 -1.102", "Si 1.323 0.716 -1.062", "O 2.696 1.514 -1.474", "O 1.157 -0.397 -2.236", "O 1.475 0.072 0.412", "Si 0.781 -0.609 1.750", "O -0.905 -0.762 1.744", "O 1.759 -1.120 2.994", "F 0.870 -2.191 1.086", "F 0.605 0.954 2.525", "O -2.404 0.669 -1.689", "O -0.050 -2.703 -1.368", "O -2.138 -1.496 -0.405", "O -0.384 3.070 1.159", "H -0.145 2.288 -0.299", "H 2.921 2.324 -0.995", "H 0.722 -1.255 -2.021", "H -1.369 -0.006 2.135", "H 1.935 -0.438 3.658", "H -0.015 -3.584 -1.774", "H -2.492 0.537 -2.646", "H -1.522 1.105 -1.556", "H -1.431 -2.042 -0.881", "H 0.399 -2.763 -0.495", "H -1.698 -1.218 0.474", "H -2.277 -0.625 -0.962", "H -0.011 2.397 1.769", "H 0.185 3.849 1.259"], "saddle 2": ["O 0.109 2.226 0.662", "Si -0.280 1.614 -0.790", "O 0.125 2.695 -1.949", "O -1.880 1.368 -0.983", "O 0.475 0.154 -1.044", "Si 2.208 -0.288 -0.758", "O 1.761 -0.909 0.729", "O 2.601 1.303 -1.042", "F 2.106 -1.312 -2.031", "F 3.836 -0.726 -0.515", "O -0.902 -1.670 -1.836", "O -1.021 1.157 2.842", "O -0.664 -1.361 1.864", "O -2.620 -1.107 0.028", "H -0.213 -0.776 -1.495", "H 1.080 2.814 -2.071", "H -2.285 0.565 -0.583", "H 2.487 -1.309 1.231", "H 3.540 1.517 -0.941", "H -0.910 0.198 2.628", "H -1.219 -1.508 -2.741", "H -1.699 -1.605 -1.222", "H -0.294 1.840 1.488", "H -0.496 1.302 3.644", "H 0.217 -1.248 1.422", "H -0.586 -2.149 2.423", "H -2.005 -1.273 0.790", "H -3.472 -1.512 0.248"], "intermediate 2": ["O 0.075 2.214 0.641", "Si -0.318 1.616 -0.808", "O 0.107 2.668 -1.977", "O -1.897 1.325 -1.027", "O 0.473 0.141 -1.038", "Si 2.273 -0.287 -0.733", "O 1.784 -0.936 0.718", "O 2.570 1.320 -0.986", "F 2.163 -1.270 -2.027", "F 3.892 -0.680 -0.491", "O -0.932 -1.785 -1.864", "O -0.956 1.131 2.840", "O -0.668 -1.381 1.832", "O -2.686 -1.020 0.056", "H -0.096 -0.650 -1.419", "H 1.060 2.833 -2.059", "H -2.300 0.527 -0.598", "H 2.493 -1.337 1.242", "H 3.489 1.600 -0.860", "H -0.867 0.172 2.619", "H -1.229 -1.665 -2.780", "H -1.737 -1.680 -1.302", "H -0.299 1.816 1.479", "H -0.389 1.270 3.614", "H 0.212 -1.277 1.392", "H -0.606 -2.183 2.372", "H -2.043 -1.215 0.785", "H -3.566 -1.267 0.379"], "saddle 3": ["O -1.884 1.374 -1.007", "Si -0.274 1.462 -0.858", "O 0.103 3.036 -1.055", "O 0.520 0.496 -1.933", "O 0.246 0.899 0.598", "Si 2.247 1.066 1.534", "O 2.430 2.142 0.306", "O 2.361 -0.532 1.307", "F 1.329 1.552 2.769", "F 3.686 1.289 2.297", "O -1.454 -0.406 2.050", "O 1.074 -1.880 -0.695", "O -2.947 -0.947 -0.179", "O -1.432 -3.030 -0.945", "H -0.412 0.411 1.199", "H 1.007 3.240 -0.755", "H 0.369 0.607 -2.884", "H 3.300 2.566 0.244", "H 1.804 -1.000 0.636", "H 0.951 -1.109 -1.298", "H -2.137 -0.641 1.376", "H -1.909 0.156 2.696", "H -2.339 0.518 -0.784", "H 1.757 -2.428 -1.110", "H -2.464 -1.749 -0.522", "H -3.894 -1.143 -0.246", "H -0.516 -2.670 -0.863", "H -1.521 -3.281 -1.878"], "the products' complex": ["O -2.054 1.413 -0.711", "Si -0.560 1.799 -1.236", "O 0.477 1.986 0.022", "O -0.608 3.252 -1.988", "O 0.046 0.701 -2.283", "Si 2.768 -0.825 -0.249", "O 1.444 -1.652 0.140", "O 2.773 0.734 0.116", "F 3.094 -1.049 -1.804", "F 4.009 -1.482 0.519", "O -0.543 -1.865 -1.533", "O -0.403 1.635 2.469", "O -0.360 -1.085 2.195", "O -2.338 -1.076 0.320", "H -0.172 -0.250 -2.139", "H 0.126 1.920 0.963", "H -1.074 3.315 -2.835", "H 0.713 -1.813 -0.535", "H 1.913 1.251 0.068", "H -0.362 0.647 2.498", "H -0.695 -2.650 -2.081", "H -1.334 -1.753 -0.947", "H -2.215 0.517 -0.317", "H 0.236 1.939 3.132", "H 0.372 -1.329 1.585", "H -0.304 -1.700 2.942", "H -1.748 -1.146 1.111", "H -3.201 -1.433 0.580"], "saddle 4": ["O 1.652 -1.333 -0.702", "Si 1.661 0.152 -0.042", "O 1.822 1.257 -1.225", "O 2.872 0.386 1.044", "O 0.287 0.368 0.838", "Si -0.340 1.829 1.951", "O -1.050 2.521 0.637", "O 1.202 2.151 2.446", "F -0.964 3.005 2.976", "F -1.165 0.657 2.741", "O -1.434 -1.278 0.406", "O -0.733 1.644 -1.992", "O -1.949 -0.825 -2.196", "O 0.284 -3.379 0.529", "H -0.580 -0.433 0.641", "H 0.975 1.470 -1.692", "H 3.765 0.612 0.742", "H -0.923 2.129 -0.253", "H 1.927 1.582 2.123", "H -1.051 2.271 -2.659", "H 0.144 -4.186 0.007", "H -1.679 -1.175 -0.554", "H 1.265 -2.103 -0.224", "H -1.201 0.793 -2.166", "H -1.497 -1.441 -2.795", "H -2.880 -0.840 -2.470", "H -0.964 -2.147 0.480", "H 0.553 -3.686 1.410"]}, "run_times": ["search by a learned potential (OrbMol-v2) plus a model of solvation (28 atoms): 562 s on 32 vCPUs (AMD EPYC).", "convergence of saddles, with the descents to their ends, by B3LYP-D4 in C-PCM water, in PySCF, 4 runs (28 atoms): 564 to 832 s each on 16 vCPUs (AMD EPYC).", "relaxation of the lowest candidates by B3LYP-D4 in C-PCM water, in PySCF, 5 runs (28 atoms): 89 to 575 s each on 16 vCPUs (AMD EPYC, Intel Xeon).", "vibrations by B3LYP-D4 in C-PCM water, in PySCF, 9 runs (28 atoms): 536 to 776 s each on 32 vCPUs (AMD EPYC, Intel Xeon).", "def2-TZVPD single points in PySCF, in four functionals in SMD water, and in ωB97M-V also in C-PCM and a vacuum, 9 runs (28 atoms): 609 to 711 s each on 8 vCPUs (AMD EPYC, Intel Xeon).", "search by a learned potential (OrbMol-v2) plus a model of solvation, 3 runs (14 atoms): 110 to 386 s each on 16 vCPUs (AMD EPYC, Intel Xeon).", "relaxation of the lowest candidates by B3LYP-D4 in C-PCM water, in PySCF (14 atoms): 283 s on 8 vCPUs (AMD EPYC).", "vibrations by B3LYP-D4 in C-PCM water, in PySCF (14 atoms): 184 s on 16 vCPUs (AMD EPYC).", "relaxation of the lowest candidates by B3LYP-D4 in C-PCM water, in PySCF, 5 runs (2 to 14 atoms): 12 to 144 s each on 4 vCPUs (AMD EPYC).", "vibrations by B3LYP-D4 in C-PCM water, in PySCF, 5 runs (2 to 14 atoms): 7 to 233 s each on 4 vCPUs (AMD EPYC).", "def2-TZVPD single points in PySCF, in four functionals in SMD water, and in ωB97M-V also in C-PCM and a vacuum, 6 runs (2 to 14 atoms): 11 to 251 s each on 4 vCPUs (AMD EPYC, Intel Xeon).", "search by a learned potential (OrbMol-v2) plus a model of solvation, 3 runs (2 to 9 atoms): 11 to 208 s each on 4 vCPUs (AMD EPYC)."]}